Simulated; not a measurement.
{"formula": "La2Pd3PtGa4", "space_group": "P-4m2", "property": "plasma frequency and Fermi velocity", "method": {"name": "r²SCAN", "program": "Our DFT code and BoltzTraP2 26.3.1", "known_error": "In our tests on 28 metals, its plasma frequencies missed the measured ones by 13% in the median and were mostly too high, most of all in the magnets Fe and FeSn, at 1.7 and 2.6 times the measured."}, "notes": ["BoltzTraP2 interpolated the bands from 660 irreducible k-points. The sums over the Fermi surface are at 300 K, without spin–orbit coupling. The plasma frequency is Drude's, unscreened. All electrons are taken to have one mean free path λ, which isn't calculated. Correlations that make electrons heavier are left out."], "structure": {"cell": {"a": 4.4, "c": 10.109}, "sites": [["La", "2g", 0, 0.5, 0.2502], ["Pd", "1a", 0, 0, 0], ["Pd", "2g", 0, 0.5, 0.6284], ["Pt", "1b", 0.5, 0.5, 0], ["Ga", "1c", 0.5, 0.5, 0.5], ["Ga", "1d", 0, 0, 0.5], ["Ga", "2g", 0, 0.5, 0.8754]], "relaxed_in": "r²SCAN", "starting_structure": "a calculated one from the Alexandria database"}, "values": {"plasma_frequency_eV": 4.28, "rms_fermi_velocity_1e5_m_per_s": 4.55, "resistivity_times_mean_free_path_1e-16_ohm_m2": 13.1, "lowest_plasma_frequency_eV": 2.82, "highest_plasma_frequency_eV": 4.85, "resistivity_times_mean_free_path_along_best_axis_1e-16_ohm_m2": 10.1, "resistivity_times_mean_free_path_along_worst_axis_1e-16_ohm_m2": 32.9}, "ground_state": {"method": "r²SCAN", "program": "our DFT code", "energy_above_hull_meV_per_atom": 20, "magnetic_order": "none"}, "repeats": [{"of": "a sum over the Fermi surface", "report": ["Fermi surface at 300 K, on the structure that our DFT code relaxed, by BoltzTraP2 on VASP's bands in r²SCAN without spin–orbit coupling.", "The plasma frequency is 4.85 eV in the ab plane and 2.82 along c, with a root mean square of 4.28. The root-mean-square velocity is 4.56 × 10⁵ m/s. On its own k-mesh and at 300 K, this sum has 0.66 states per eV and atom at the Fermi level.", "With one mean free path for all electrons, the resistivity times that path is 10.1 × 10⁻¹⁶ Ω m² in the ab plane and 32.9 along c, with a harmonic mean of 13.1.", "Each run chooses its own uniform k-mesh, which here has 7,938 points, so part of any difference from another run may be the mesh's."], "run_times": {"this_calculation": ["BoltzTraP2, band interpolation and Boltzmann transport, 4 runs (10 atoms, 8 bands): from 5 s (270 irreducible k-points) to 9 s (660 irreducible k-points) on 4 vCPUs, summing to 28 s."]}}], "notes_on_the_results": {"notes": ["The plasma frequency is 4.85 eV in the ab plane and 2.82 along c, with a root mean square of 4.28. On their own k-mesh, these sums have 0.66 states per eV and atom at the Fermi level.", "The resistivity times λ is 10.1 × 10⁻¹⁶ Ω m² in the ab plane and 32.9 along c, with a harmonic mean of 13.1."]}, "run_times": {"this_property": ["Our DFT code, r²SCAN single point with band energies (10 atoms, 256 k-points, bands at 50 k-points): 26 s on 4 vCPUs (AMD EPYC).", "Our DFT code, r²SCAN single point with band energies, 6 runs (10 atoms, 256 k-points): from 10 s (bands at 115 k-points) to 34 s (bands at 660 k-points) on 16 vCPUs (AMD EPYC), summing to 2.4 min.", "BoltzTraP2, band interpolation and Boltzmann transport, 4 runs (10 atoms): from 5 s (8 bands, 50 irreducible k-points) to 9 s (9 bands, 660 irreducible k-points) on 4 vCPUs (AMD EPYC), summing to 27 s.", "Together these used 42 vCPU-minutes."]}}